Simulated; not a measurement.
{"formula": "Ag2Ga3", "space_group": "C2/c", "property": "relaxed structure and formation energy", "method": {"name": "r²SCAN", "program": "dft", "known_error": "On alloys and other crystals with few anions or none in our tests, it missed measured formation enthalpies by 0.05 eV per atom and volumes by 1.5% on average. Its competing phases and elements may have used any of our builds. Put on one zero, their energies agreed within 0.13 meV per atom in nine of ten, but about one magnetic run in fifty ended in another state."}, "notes": ["A learned potential took the relaxation's first steps, and DFT finished it. No distortion of lower symmetry was looked for, except any that an order of spins or orbitals brings, so the crystal may be unstable against one.", "The hull is built from a list of measured and predicted phases of these elements, in the same method. Most of those were relaxed by a learned potential and then loosely by DFT, which in a few left the potential's cell as it was.", "In our tests the cohesive energies of 22 transition metals missed by 0.4 eV per atom on average, and a compound carries its elements' errors in proportion.", "The states at the Fermi level are averaged over about 0.1 eV.", "A label such as Ga1 counts that element's sites, in the structure's order.", "The formation energy is relative to fcc Ag and α-Ga.", "Our list of phases has no other structure of this formula, so none was compared."], "structure": {"cell": {"a": 12.377, "b": 4.665, "c": 7.987, "beta": 127.03}, "sites": [["Ag", "8f", 0.0601, 0.2381, 0.1354], ["Ga", "4e", 0, 0.7157, 0.25], ["Ga", "8f", 0.2236, 0.0006, 0.0531]], "relaxed_in": "r²SCAN", "before_relaxation": {"source": "a calculated one from the Alexandria database", "space_group": "C2/c", "cell": {"a": 12.793, "b": 4.719, "c": 8.027, "beta": 127.63}, "sites": [["Ag", "8f", 0.0573, 0.2379, 0.1371], ["Ga", "4e", 0, 0.7173, 0.25], ["Ga", "8f", 0.2243, 0.0042, 0.0672]]}}, "values": {"formation_energy_eV_per_atom": 0.082, "energy_above_hull_meV_per_atom": 89, "cohesive_energy_eV_per_atom": 2.77, "band_gap_eV": 0.0, "states_at_fermi_level_per_eV_per_atom": 0.3, "unenhanced_sommerfeld_coefficient_mJ_per_K2_per_mol_of_atoms": 0.71, "density_g_per_cm3": 7.67, "volume_Å3_per_atom": 18.41, "magnetic_order": "none", "dimensions_of_bonding": 3, "is_polar": false, "nearest_neighbours_Å": {"Ag–Ga": 2.61}, "neighbours": {"Ag": "7 Ga at 2.61 to 3.08 Å and 3 Ag (1 at 2.82, 1 at 2.97 and 1 at 3.00 Å)", "Ga1": "6 Ag (2 at 2.68, 2 at 2.70 and 2 at 2.85 Å) and 4 Ga (2 at 2.68 and 2 at 2.95 Å)", "Ga2": "4 Ag at 2.61 to 3.08 Å and 4 Ga at 2.68 to 2.95 Å"}, "lowest_mixture_of_other_formulas": [{"formula": "Ag3Ga", "space_group": "R3", "share_of_atoms": 0.533, "formation_energy_eV_per_atom": -0.014, "structure_is_by_analogy": true}, {"formula": "Ga", "share_of_atoms": 0.467}], "energy_above_that_mixture_meV_per_atom": 89}, "notes_on_the_results": {"notes": ["No lower state came from starting with parallel spins.", "Its electrons could fill whole bands, but these overlap the next by at least 1.77 eV."]}, "run_times": {"relaxation_and_ground_state": ["The learned potential PET-MAD, first guess at the structure, which DFT may not use (10 atoms): 13 s on 4 vCPUs (AMD EPYC).", "r²SCAN single point, 2 runs (10 atoms): 16 s (192 k-points, light settings) and 22 s (60 k-points, spin-polarised) on 4 vCPUs (Intel Xeon).", "r²SCAN single point, 3 runs (10 atoms): from 5 s to 11 s (both of those: 192 k-points, spin-polarised, light settings) on 16 vCPUs, summing to 24 s.", "r²SCAN relaxation, 2 runs (10 atoms): 24 s (240 k-points, 5 steps) and 28 s (480 k-points, 6 steps) on 16 vCPUs (Intel Xeon).", "r²SCAN single point with band energies (10 atoms, 240 k-points, bands at 320 k-points): 34 s on 16 vCPUs (Intel Xeon).", "Together these used 33 vCPU-minutes."]}}